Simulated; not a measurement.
{"formula": "BaGa2Te2Se2", "space_group": "Cccm", "property": "effective masses", "method": {"name": "r²SCAN+rVV10 without spin–orbit coupling or phonons, as the bare bands' conductivity masses, averaged over each edge's carriers at 300 K", "program": "The DFT code and BoltzTraP2 26.3.1", "known_error": "In our tests against HSE06 with spin–orbit coupling, r²SCAN's mean masses were 8% off for the electrons of 12 semiconductors and 13% off for the holes of nine, which were mostly too light."}, "notes": ["A carrier's mass is the harmonic mean over directions.", "The distance to the next band is the least at one k-point, among the states within 0.1 eV of the edge.", "Spin–orbit coupling on its heavy atoms can change the masses markedly.", "Coordinates of k are in the reciprocal axes of the conventional cell.", "The remaining notes are on the crystal's structure and ground state.", "The gap in r²SCAN+rVV10 is typically 20 to 30% too narrow, by our tests.", "With spin–orbit coupling a gap in r²SCAN+rVV10 is usually too narrow, so it needn't be nearer the real one than the gap without."], "caution": "Some of these results are doubtful; see the notes after them.", "structure": {"cell": {"a": 6.545, "b": 11.786, "c": 11.665}, "sites": [["Ba", "4a", 0, 0, 0.25], ["Ga", "8l", 0.0122, 0.2593, 0], ["Te", "8k", 0.25, 0.25, 0.3297], ["Se", "8l", 0.2338, 0.0916, 0]], "relaxed_in": "r²SCAN+rVV10", "starting_structure": "a calculated one, made by putting other elements into a structure from the Materials Project or the Crystallography Open Database and relaxing it with the learned potential PET-OMat"}, "values": {"electron_mass_mₑ": 0.34, "electron_masses_by_direction_mₑ": {"along c": 0.25, "along a": 0.35, "along b": 0.49}, "electron_density_of_states_mass_mₑ": 0.34, "effective_density_of_conduction_states_at_300_K_per_cm3": 5.1e+18, "conduction_bottom_at": "zone-boundary point k = (0, 1, 0)", "distance_to_the_next_conduction_band_eV": 1.3, "hole_mass_mₑ": 0.74, "hole_masses_by_direction_mₑ": {"along c": 0.34, "along a": 0.99, "along b": 8.2}, "hole_density_of_states_mass_mₑ": 1.6, "effective_density_of_valence_states_at_300_K_per_cm3": 5.3e+19, "valence_top_at": "near k = (0, 0.33, 0)", "distance_to_the_next_valence_band_eV": 0.21}, "ground_state": {"method": "r²SCAN+rVV10", "program": "dft", "energy_above_hull_meV_per_atom": 19, "magnetic_order": "none"}, "notes_on_the_results": {"notes": ["With spin–orbit coupling the valence top is at Γ, so the holes' masses may differ from these."]}, "run_times": {"this_property": ["r²SCAN+rVV10 single point with band energies, 6 runs (14 atoms, 24 k-points): from 9 s (bands at 28 k-points) to 29 s (bands at 320 k-points) on 16 vCPUs (AMD EPYC), summing to 2.2 min.", "r²SCAN+rVV10 single point with band energies (14 atoms, 24 k-points, bands at 1 k-point): 15 s on 4 vCPUs (AMD EPYC).", "BoltzTraP2, band interpolation and Boltzmann transport (14 atoms, 5 bands, 649 irreducible k-points): 9 s on 4 vCPUs (AMD EPYC).", "Together these used 37 vCPU-minutes."]}}